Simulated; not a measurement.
{"formula": "ScAuSn", "space_group": "F-43m", "property": "point defect", "of": {"defect": "Au vacancy"}, "method": {"name": "HSE06 supercell at one k-point, with the atoms held where r²SCAN left them after a search in PBEsol, and corrected for its size", "program": "VASP 6.6.1, with our DFT code for the band gap and the permittivities, and pydefect 0.10.1 for the correction", "known_error": "This sort of defect wasn't checked systematically, but donors' levels deeper than 0.1 eV were 0.3 eV from measured ones on average, and anion vacancies' 0.5 eV."}, "notes": ["Charges from +1 to −1 were calculated, in a supercell of 48 atoms whose images lie 11.2 Å apart. There, at one mean-value k-point, away from Γ, VASP relaxed five defect structures with PBEsol, and then, with r²SCAN, the best at each charge that the defect held. A relaxation stops, often at its first step in the second functional, once it is predicted to gain under 4 meV more in the first or 8 meV in the second, and that gain is counted. One that runs out of steps may have up to 50 meV left. The size correction (after Kumagai and Oba) uses a static permittivity of 19.9.", "A shallow level's depth isn't the hybrid's own, since the model takes its mass and permittivity from the study in r²SCAN.", "The remaining notes are on the crystal's structure and ground state.", "In an intermetallic compound, boride, carbide or silicide of a transition metal, the gap in r²SCAN can be too wide as well as too narrow.", "With spin–orbit coupling a gap in r²SCAN is usually too narrow, so it needn't be nearer the real one than the gap without."], "caution": "Some of these results are doubtful; see the notes after them.", "values": {"host_band_gap_eV": 0.31, "stable_charges": [0, -1], "transition_levels": [{"charges": "0/-1", "above_valence_band_eV": 0.03, "below_conduction_band_eV": 0.28, "kind": "shallow acceptor"}]}, "structure": {"cell": {"a": 6.464}, "sites": [["Sc", "4a", 0, 0, 0], ["Au", "4c", 0.25, 0.25, 0.25], ["Sn", "4b", 0.5, 0.5, 0.5]], "relaxed_in": "r²SCAN", "starting_structure": "a measured one from the Crystallography Open Database"}, "ground_state": {"method": "r²SCAN", "program": "our DFT code", "energy_above_hull_meV_per_atom": 0, "magnetic_order": "none"}, "notes_on_the_results": {"notes": ["VASP then ran HSE06 on two of the defect's structures and on the perfect cell, with the atoms held. Those are the states that were stable in r²SCAN or might become so, and the hybrid hasn't tested any other charge. The valence-band top is the perfect cell's highest level, moved by r²SCAN's step from its k-point to the true top, and the gap of 0.3 eV is HSE06's by our DFT code. These values leave out spin–orbit coupling, which narrows the ground state's gap by 0.14 eV.", "As the Fermi level rises through the gap, the defect's charge goes from 0 to −1. (0/−1) is shallow: no deeper state of its hole was found, and a hydrogen-like model with a calculated band mass of 0.82 free-electron masses binds it by roughly 0.028 eV. No positive state was found to be stable in the gap.", "Counting from the valence-band top, the study from r²SCAN's energies, in the same gap, has (0/−1) shallow, about 0.028 eV from the valence-band top by a hydrogen-like model.", "At a charge of −1, its 4 nearest Sc (at first 2.80 Å away) move about 0.2 Å inwards, and its 4 nearest Sn (at first 2.80 Å away) move about 0.1 Å inwards.", "In HSE06 some of the charge is in a band at a charge of 0, so that state is left out.", "These further numbers aren't settled. A state at a charge of 0 isn't counted, since some of the charge is in a band. If it is counted, then by HSE06's own states, at 0 and −1, (0/−1) lies 0.06 eV inside the valence band. The energy of so spread a hole depends on the cell. At its one k-point, the perfect crystal's highest filled level lies 0.34 eV below the valence-band top, and the hole gains up to 0.12 eV by exchange with itself."]}, "run_times": {"this_property": ["Our DFT code, r²SCAN single point (3 atoms, 5×5×5 k-mesh): 7 s on 4 vCPUs (AMD EPYC).", "Our DFT code, HSE06 single point with band energies (3 atoms, 6×6×6 k-mesh, bands at 1 k-point): 11 s on 16 vCPUs (AMD EPYC).", "Our DFT code, r²SCAN single point with band energies (3 atoms, 7×7×7 k-mesh, bands at 4 k-points): 8 s on 4 vCPUs (AMD EPYC).", "Our DFT code, r²SCAN DFPT Γ-point phonons, permittivity and Born charges with their ground state (3 atoms, 7×7×7 k-mesh, further k-points of its own for the field's response): 19 s on 4 vCPUs (AMD EPYC).", "pydefect, finite-size charge corrections, 5 runs: 2 s each on 4 vCPUs (AMD EPYC), summing to 10 s.", "Its runs, timed or not, include those on the perfect crystal, and the semilocal search for the defect's structures."]}}